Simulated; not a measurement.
{"formula": "HfNbFeSi2", "space_group": "C2/m", "property": "magnetic ground state among collinear orders", "method": {"name": "r²SCAN", "program": "dft", "known_error": "On metals of V to Ni other than oxides and halides in our tests, it told rightly whether a magnet has a net moment or is an antiferromagnet in 82 of 96, made strong magnets' net moments 14% too large on average, and gave moments to 13 of 22 that have no magnetic order. Its competing phases and elements may have used any of our builds. Put on one zero, their energies agreed within 0.13 meV per atom in nine of ten, but about one magnetic run in fifty ended in another state."}, "notes": ["The moments are spins alone, and a site's is that within a sphere whose radius is about 0.4 of its atom's shortest bond.", "The values with spin–orbit coupling rest on a further run, with no atom moved and the spins started along c. All the others leave it out.", "r²SCAN puts the magnetic metals Cr, Fe and Co too low in energy beside many of their compounds, so one that has been made can seem unstable, most of all where that element is among its competing phases.", "Plain r²SCAN's moments in the antiferromagnetic metals that we tested were about right where the measured ones are large, but 1 to 2 μB too high where those are about 2 μB or less. Plain r²SCAN also gives moments, small or large, to many metals that have no magnetic order."], "caution": "Some of these results are doubtful; see the notes after them.", "values": {"magnetic_order": "antiferromagnetic", "kind_of_order_is_decided_in_this_method": true, "net_moment_μB_per_formula_unit": 0.0, "site_moments_μB": {"Nb": [0.04, -0.04], "Fe": [1.23, -1.23]}, "with_spin_orbit": {"sizes_of_spin_moments_μB": {"Fe": 1.22}}, "without_it_on_the_same_k_points": {"sizes_of_spin_moments_μB": {"Fe": 1.22}}, "list_of_orders": [{"order": "the ground state's order (spins opposed in half of the Fe–Fe pairs at 2.84 Å, all at 4.65 Å, none at 6.11 Å and half at 6.14 Å)", "energy_meV_per_magnetic_atom": -11.3}, {"order": "spins opposed in all of the Fe–Fe pairs at 2.84 Å, none at 4.65 Å, all at 6.11 Å and all at 6.14 Å (0.8 μB on Fe)", "energy_meV_per_magnetic_atom": -10.5}, {"order": "spins opposed in all of the Fe–Fe pairs at 2.84 Å, all at 4.65 Å, none at 6.11 Å and all at 6.14 Å (0.8 μB on Fe)", "energy_meV_per_magnetic_atom": -7.5}, {"order": "spins opposed in half of the Fe–Fe pairs at 2.84 Å, all at 4.65 Å, all at 6.11 Å and half at 6.14 Å (0.8 μB on Fe)", "energy_meV_per_magnetic_atom": -5.4}, {"order": "no moments", "energy_meV_per_magnetic_atom": 0}]}, "structure": {"cell": {"a": 9.553, "b": 3.873, "c": 9.234, "beta": 118.99}, "sites": [["Hf", "4i", 0.0022, 0, 0.1766], ["Nb", "4i", 0.1859, 0, 0.5946], ["Fe", "4i", 0.2787, 0, 0.1293], ["Si", "4i", 0.3514, 0, 0.9236], ["Si", "4i", 0.4836, 0, 0.6196]], "relaxed_in": "r²SCAN", "starting_structure": "a calculated one from the Open Quantum Materials Database"}, "ground_state": {"method": "r²SCAN", "program": "dft", "energy_above_hull_meV_per_atom": 60}, "notes_on_the_results": {"notes": ["By their coarse meshes of k-points, the list's energies can be several meV off.", "Spins are opposed in half of the Fe–Fe pairs at 2.91 Å and in all at 3.87 Å. The spins form alternating (112) layers, 2.4 Å apart.", "This is the lowest state found from 18 collinear starts. The list's distances and energies, per Fe, are from rougher runs with fewer k-points, on the structure relaxed from parallel spins. With the two compared states relaxed and with the full k-points, this state lies 26 meV per Fe below parallel spins. The list leaves out further states, from −4.5 up.", "In its magnetic order, a distortion shifts atoms by up to 0.01 Å, which is averaged out in the structure that is given."]}}